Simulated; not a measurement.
{"formula": "Fe2Pt2Cu3", "space_group": "C2/m", "property": "magnetic moments under pressure", "method": {"name": "r²SCAN, from cells of slightly less and more volume with the shape and atoms relaxed, at 0 K", "program": "dft", "known_error": "In our tests of r²SCAN on three strongly magnetic metals, the net moment's fall with pressure was within 12% of the measured one in two of them, but three times too small in YFe₂, and in 29 crystals whose d ln m/d ln V was 1 or more, another meta-GGA found no magnetic order in half, and typically differed by a factor of two in the rest."}, "notes": ["The values leave out spin–orbit coupling.", "The remaining notes are on the crystal's structure and ground state.", "r²SCAN puts the magnetic metals Cr, Fe and Co too low in energy beside many of their compounds, so one that has been made can seem unstable, most of all where that element is among its competing phases.", "r²SCAN can give a metal moments that are too large, or that the real one lacks, and can choose the wrong order."], "structure": {"cell": {"a": 8.243, "b": 3.686, "c": 6.023, "beta": 97.47}, "sites": [["Fe", "4i", 0.1427, 0, 0.4218], ["Pt", "4i", 0.4253, 0, 0.2816], ["Cu", "2a", 0, 0, 0], ["Cu", "4i", 0.2884, 0, 0.8654]], "relaxed_in": "r²SCAN", "starting_structure": "a calculated one from the Alexandria database"}, "values": {"log_moment_slope_with_log_volume": 0.32, "hydrostatic_bulk_modulus_GPa": 185}, "ground_state": {"method": "r²SCAN", "program": "dft", "energy_above_hull_meV_per_atom": 54, "magnetic_order": "ferromagnetic"}, "notes_on_the_results": {"notes": ["With 2% less and more volume (steps of 0.02 in ln V), and the shape and atoms relaxed, in the same magnetic order, the pressure changes by +3.91 and −3.50 GPa, which is a bulk modulus of 185 GPa. Each 1% of volume changes a by 0.25%, b by 0.37% and c by 0.36%, and the angles too.", "The integral of the spin density's size, which is 1.10 μB per atom, changes by −0.65% when squeezed and by +0.64% when stretched, so d ln m/d ln V is 0.32. The net moment changes by −0.036 and +0.036 μB per formula unit."]}, "run_times": {"this_property": ["r²SCAN relaxation in a fixed cell, 9 runs (7 atoms, 960 k-points, spin-polarised): from 19 s (2 steps) to 73 s (4 steps) on 16 vCPUs, summing to 6.7 min."]}}